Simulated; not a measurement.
{"material": "amorphous C₆₇H₂₄Si₉ at 2.157 g/cm³", "family": "covalent amorphous films", "design": {"base": "C", "second": "H", "second_percent": 24, "third": "Si", "third_percent": 9, "fourth": null, "fourth_percent": 0, "packing": 79}, "nominal_atomic_percent": {"C": 67.0, "H": 24.0, "Si": 9.0}, "method": "Learned potentials (NEPs) cooled 6 melts of about 121 atoms (starting temperature 4000 K) at 35 to 140 K/ps, at the design's density. Of several coolings of each, the amorphous one of lowest energy was annealed by the learned potential PET-MAD. The amorphous ones were 6 from NEP89. r²SCAN+rVV10 then relaxed each glass's atoms at 0 K. Springs hindered gas molecules from forming while it was hot, and where there is Si they also hinder any O from bonding to C or H. The density is an input. So fast a quench leaves far more dangling bonds than a real film has, and the composition may really crystallise or unmix. VASP then calculated the cells in r²SCAN+rVV10 at one k-point, without spin. A cell counts as relaxed if no force is over 0.15 eV/Å. A learned potential proposes how the ions follow a strain or a field, and directions in which it slides are pinned. That can leave one cell's modulus a fifth too high. The moduli are Voigt's averages, an upper bound. Neighbours are counted within 0.4 Å of the sum of their covalent radii but not across four-membered rings, and their means are over the atoms other than hydrogen. The mean bond length averages each kind of bond's median, and leaves out bonds to hydrogen. The formation energy is from the elements' crystals and molecules, whose runs had their own cutoff and k-meshes, with no correction. The electrons' responses are plain r²SCAN's. The spectrum is of independent electrons on a finer mesh, with the empty bands raised by HSE06's shift. The index is at 633 nm, from ε∞ in a finite field, with that spectrum's dispersion. A defect's absorption can pull a cell's index below √ε∞.", "check_against_measurements": {"summary": "Against measurements on deposited films, at their measured densities, this method's mean error, and its root-mean-square error in a change, were: Young's modulus 15% high and 31% (9 cases, and 4 with no value); index 31% high and 76% (10 cases, and 7 with no value); dielectric constant κ 4% low and 23% (13 cases, and 1 with no value). Over amorphous materials of all sorts, they were 1% high and 2% for 50 bond lengths, and 1% high and 13% for 53 coordination numbers. The index did no better than predicting no change. No formation energy or thermal conductivity was compared.", "properties": {"Young's modulus": {"bar": "missed, with an error in a change of 31%, against a bar of 22% and 143% for predicting no change", "least_change_taken_as_resolved": "37%"}, "dielectric constant κ": {"bar": "missed, with an error in a change of 23%, against a bar of 15% and 40% for predicting no change", "least_change_taken_as_resolved": "27%"}, "mean bond length": {"bar": "missed, with an error in a change of 2.7% among films, against a bar of 2% and 22% for predicting no change", "least_change_taken_as_resolved": "4%"}, "mean coordination number": {"bar": "missed, with an error in a change of 13% (15% among films), against a bar of 10% and 69% for predicting no change", "least_change_taken_as_resolved": "17%"}}, "failed": {"refractive index": "an error in a change of 76%, against a bar of 3.5% and 18% for predicting no change"}}, "density_g_per_cm3": {"mean": 2.157, "standard_error": 0.0, "cells": 6}, "youngs_modulus_gpa": {"mean": 175.242, "standard_error": 3.454, "cells": 6}, "mean_coordination": {"mean": 3.387, "standard_error": 0.02, "cells": 6}, "mean_bond_length_angstrom": {"mean": 1.593, "standard_error": 0.005, "cells": 6}, "formation_energy_ev_per_atom": {"mean": 0.333, "standard_error": 0.008, "cells": 6}, "pressure_gpa": {"mean": 3.296, "standard_error": 0.52, "cells": 6}, "reuss_lower_bound_on_youngs_modulus_gpa": 146.435, "neighbours": {"C": {"C": {"number": 2.597, "median_distance_angstrom": 1.462}, "H": {"number": 0.346, "median_distance_angstrom": 1.091}, "Si": {"number": 0.362, "median_distance_angstrom": 1.894}}, "H": {"C": {"number": 0.966, "median_distance_angstrom": 1.091}, "Si": {"number": 0.034, "median_distance_angstrom": 1.481}}, "Si": {"C": {"number": 2.708, "median_distance_angstrom": 1.894}, "H": {"number": 0.092, "median_distance_angstrom": 1.481}, "Si": {"number": 1.2, "median_distance_angstrom": 2.361}}}, "notes_on_the_results": {"remarks": ["Cell 1 gave no response to a field. The electrons didn't reach self-consistency.", "Cell 2 gave no response to a field. Its ε∞ was very uneven or far too large, as a level in the gap can make it, and is left out.", "Cell 3 gave no response to a field. Its gap in r²SCAN is under 0.25 eV, which is too narrow for a finite field.", "Cell 4 gave no response to a field. Its gap in r²SCAN is under 0.25 eV, which is too narrow for a finite field.", "HSE06's highest filled and lowest empty levels at Γ, which may be a defect's, lie 0.21, 0.77, 0.48, 0.27 eV apart in the cells. It puts the six levels on each side of the gap 0.54 eV further apart, on average, than r²SCAN does."]}, "run_times": ["melt and quenches on learned NEPs in LAMMPS, and an anneal on PET-MAD-S 1.6, 6 runs (117 to 124 atoms): 13,818 to 15,142 s each on 4 vCPUs (AMD EPYC).", "r²SCAN+rVV10 relaxation in VASP, 6 runs (117 to 124 atoms): 324 to 646 s each on 16 vCPUs (AMD EPYC, Intel Xeon).", "r²SCAN response to a field in VASP, with no result, 3 runs: 66 to 2,781 s each on 16 vCPUs (AMD EPYC).", "r²SCAN+rVV10 elastic constants in VASP, 6 runs (117 to 124 atoms): 696 to 1,193 s each on 16 vCPUs (AMD EPYC, Intel Xeon).", "HSE06 levels in VASP, 4 runs (118 to 124 atoms): 102 to 565 s each on 16 vCPUs (AMD EPYC, Intel Xeon).", "r²SCAN optical spectrum in VASP, 4 runs (118 to 124 atoms): 327 to 564 s each on 16 vCPUs (AMD EPYC, Intel Xeon).", "r²SCAN response to a field in VASP (124 atoms): 2,025 s on 16 vCPUs (AMD EPYC).", "r²SCAN+rVV10 force constants in VASP (124 atoms): 1,034 s on 16 vCPUs (AMD EPYC)."]}